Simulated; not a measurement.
{"formula": "ZrVCr", "space_group": "Imma", "property": "plasma frequency and Fermi velocity", "method": {"name": "r²SCAN", "program": "The DFT code and BoltzTraP2 26.3.1", "known_error": "In our tests on 28 metals, its plasma frequencies missed the measured ones by 13% in the median and were mostly too high, most of all in the magnets Fe and FeSn, at 1.7 and 2.6 times the measured."}, "notes": ["BoltzTraP2 interpolated the bands from 2920 irreducible k-points. The sums over the Fermi surface are at 300 K, without spin–orbit coupling. The plasma frequency is Drude's, unscreened. All electrons are taken to have one mean free path λ, which isn't calculated. Correlations that make electrons heavier are left out.", "These are the figures of the magnetic order that is given, and can change much with that order.", "The remaining notes are on the crystal's structure and ground state.", "r²SCAN puts the magnetic metals Cr, Fe and Co too low in energy beside many of their compounds, so one that has been made can seem unstable, most of all where that element is among its competing phases.", "r²SCAN can give a metal moments that are too large, or that the real one lacks, and can choose the wrong order."], "caution": "The crystal's structure or ground state is in some doubt; see the notes after the results.", "structure": {"cell": {"a": 5.102, "b": 5.178, "c": 7.487}, "sites": [["Zr", "4e", 0, 0.25, 0.6259], ["V", "4a", 0, 0, 0], ["Cr", "4c", 0.25, 0.25, 0.25]], "relaxed_in": "r²SCAN", "starting_structure": "a calculated one from the Alexandria database"}, "values": {"plasma_frequency_eV": 2.98, "rms_fermi_velocity_1e5_m_per_s": 2.15, "resistivity_times_mean_free_path_1e-16_ohm_m2": 13.1, "lowest_plasma_frequency_eV": 2.86, "highest_plasma_frequency_eV": 3.09, "resistivity_times_mean_free_path_along_best_axis_1e-16_ohm_m2": 12.3, "resistivity_times_mean_free_path_along_worst_axis_1e-16_ohm_m2": 14.1}, "ground_state": {"method": "r²SCAN", "program": "dft", "energy_above_hull_meV_per_atom": 66, "magnetic_order": "antiferromagnetic"}, "notes_on_the_results": {"notes": ["The plasma frequency is 3.09 eV along b, 2.99 along a and 2.86 along c, with a root mean square of 2.98. On their own k-mesh, these sums have 1.21 states per eV and atom at the Fermi level.", "The resistivity times λ is 12.3 × 10⁻¹⁶ Ω m² along b, 13.0 along a and 14.1 along c, with a harmonic mean of 13.1.", "The remaining notes are on the crystal's structure and ground state.", "In its magnetic order, a distortion strains the crystal by up to 0.2%, which is averaged out in the structure that is given."]}, "run_times": {"this_property": ["r²SCAN single point with band energies, 7 runs (6 atoms, 10×10×10 k-mesh, spin-polarised): from 45 s (bands at 365 k-points) to 59 s (bands at 974 k-points) on 16 vCPUs (AMD EPYC), summing to 6.0 min.", "BoltzTraP2, band interpolation and Boltzmann transport, 3 runs (6 atoms): from 7 s (12 bands, 365 irreducible k-points) to 47 s (14 bands, 2,920 irreducible k-points) on 4 vCPUs (AMD EPYC), summing to 64 s.", "Together these used 1.7 vCPU-hours."]}}